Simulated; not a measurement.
{"formula": "FeAl6Ge2", "space_group": "P-62m", "property": "vacancy", "of": {"defect": "Fe vacancy", "charge": 0}, "method": {"name": "r²SCAN supercell, relaxed in a fixed cell", "program": "dft", "known_error": "In 25 pure metals the vacancy's energy was 0.3 eV from the measured one on average and up to 1.1 eV off; no alloy or metallic compound was checked, and of magnetic compounds only two oxides, whose O vacancies were 0.3 and 0.9 eV too high."}, "notes": ["The remaining notes are on the crystal's structure and ground state.", "r²SCAN puts the magnetic metals Cr, Fe and Co too low in energy beside many of their compounds, so one that has been made can seem unstable, most of all where that element is among its competing phases.", "r²SCAN can give a metal moments that are too large, or that the real one lacks, and can choose the wrong order."], "caution": "The crystal's structure or ground state is in some doubt; see the notes after the results.", "values": {"formation_energy_with_its_atom_put_in_its_element_eV": null, "element_as": null, "change_of_net_moment_muB": null}, "structure": {"cell": {"a": 6.725, "c": 3.629}, "sites": [["Fe", "1a", 0, 0, 0], ["Al", "3f", 0.3671, 0, 0], ["Al", "3g", 0.7527, 0, 0.5], ["Ge", "2d", "1/3", "2/3", 0.5]], "relaxed_in": "r²SCAN", "starting_structure": "a calculated one from the Alexandria database"}, "ground_state": {"method": "r²SCAN", "program": "dft", "energy_above_hull_meV_per_atom": 81, "magnetic_order": "antiferromagnetic", "kind_of_order_is_decided_in_this_method": false}, "notes_on_the_results": {"notes": ["Its energy isn't settled. It changes the moments of atoms over 5.4 Å away by up to 1.2 μB, so the supercell has left the crystal's magnetic state. In a supercell of 72 atoms that repeats every 9.9 Å, the calculation gave 1.32 eV for the vacancy, against ferromagnetic bcc Fe (space group Im-3m). The vacancy is set against the supercell relaxed without it, which lies 0.06 eV under the undistorted crystal. The cell's net moment changed by 1.15 μB. A lone vacancy's energy in this crystal may be very different, so nothing here counts as a value. A learned potential (PET-OMat) gave DFT its first guess.", "The remaining notes are on the crystal's structure and ground state.", "The magnetic order is undecided, since the lowest states are too close to rank with confidence."]}, "run_times": {"this_property": ["The learned potential PET-OMat, relaxations of a supercell with a vacancy (71 atoms, 1 defect position): 27 s on 16 vCPUs (AMD EPYC).", "r²SCAN relaxation in a fixed cell, 3 runs (16 k-points, spin-polarised): from 1.9 min (72 atoms, 6 steps) to 2.5 min (71 atoms, 7 steps) on 16 vCPUs, summing to 6.6 min.", "r²SCAN relaxation in a fixed cell (71 atoms, 16 k-points, spin-polarised, 7 steps): 9 s on one H100 GPU.", "r²SCAN single point, 2 runs (18 atoms, spin-polarised): 18 s (64 k-points) and 4.2 min (576 k-points) on 4 vCPUs.", "r²SCAN single point, 4 runs (spin-polarised): from 86 s (71 atoms, 16 k-points) to 13 min (72 atoms, 144 k-points) on 16 vCPUs (Intel Xeon), summing to 27 min.", "Together these used 9.4 vCPU-hours and 9 s of an H100.", "Its runs, timed or not, include those on the perfect crystal, but not any shared ones behind its element's energy."]}}